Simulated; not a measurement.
{"material": "amorphous Si₂Ta₂O₉ on Si", "family": "amorphous insulators on silicon, germanium and other cubic channels", "design": {"channel": "Si", "host": "Ta", "guest": "Si", "share": 0.5, "nitrogen": 0}, "what": "one cell of amorphous Si₂Ta₂O₉", "formula": "Ta16O72Si16", "method": "Quenched from the melt with the learned potential PET-MAD, which also gave the vibrations, and relaxed with its cell in r²SCAN (our DFT code). The gap with vibrations is from one snapshot, so its difference from the gap at rest is noisy. A gap is at Γ. It passes over one filled level for every 20 anions, and up to as many empty ones that are spread over fewer than ten atoms. The optical permittivity is from r²SCAN in VASP.", "check_against_measurements": {"summary": "This method failed its check, against internal photoemission from one group on 12 channels and photoemission from seven groups on silicon. Between channels, a change in the insulator's conduction edge over the channel's valence edge was 0.68 eV off (root mean square), where 0.5 was allowed and predicting no change gives 0.70. A change of insulator was 0.69 eV off for electrons, against 0.64, and 0.87 for holes, against 0.92. Without silica, both were about twice as far off as predicting no change. Against internal photoemission, the conduction edges of insulators other than silica lay 0.5 eV too low on silicon, on average, and 0.5 eV too high on germanium. Barriers for holes were 0.7 eV too high on average, and Al₂O₃'s and HfO₂'s on silicon 0.9 to 2.3 eV too high. Nine of the alloy channels weren't compared, SiGe among them. The channel's gap, which the barrier for electrons subtracts, is unchecked, as are the density, the permittivity and the bonds.", "properties": {}}, "caveats": ["By our own rule, a cell is partly crystallised if its cations' strongest Bragg peak is over half a perfect crystal's. Glassy ones have 0.15 to 0.4 of it, and some lie between.", "The hybrid's gaps of these glasses can miss those of real films by about 2 eV either way. Silica's is 9.9 eV against a measured 8.9 (Afanas'ev and Stesmans, 2000)."], "quench_ps": 13.8, "partly_crystallised": false, "density_g_cm3": 4.736, "optical_permittivity_zz": 3.028, "gap_ev": {"r2scan": 4.08, "hse06": 5.198, "dielectric_dependent_pbe0": 6.752, "dielectric_dependent_pbe0_with_vibrations": 6.386}, "cations": {"Si": {"anions_around": 4.062, "median_bond_angstrom": 1.62}, "Ta": {"anions_around": 5.438, "median_bond_angstrom": 1.939}}, "largest_force_left_ev_angstrom": 0.018, "structure_from_learned_potential": {"lattice_angstrom": [[11.59, 0.0, 0.0], [0.0, 11.59, 0.0], [0.0, 0.0, 11.59]], "sites_fractional": [["O", 0.3712, 0.0682, 0.3828], ["Si", 0.4243, 0.4057, 0.1785], ["Ta", 0.4829, 0.063, 0.2534], ["O", 0.9763, 0.4734, 0.2153], ["Si", 0.4645, 0.6699, 0.8707], ["O", 0.2402, 0.6388, 0.9948], ["O", 0.8052, 0.17, 0.7984], ["Si", 0.5088, 0.4167, 0.9136], ["O", 0.1145, 0.4089, 0.6147], ["O", 0.6447, 0.4151, 0.8782], ["Ta", 0.0653, 0.2931, 0.5041], ["O", 0.3254, 0.183, 0.676], ["O", 0.6378, 0.7285, 0.179], ["O", 0.2957, 0.353, 0.1874], ["O", 0.1673, 0.0141, 0.5585], ["Ta", 0.7408, 0.1733, 0.1206], ["O", 0.1845, 0.1628, 0.9516], ["O", 0.353, 0.0867, 0.1407], ["Ta", 0.7259, 0.4191, 0.5654], ["O", 0.9029, 0.4024, 0.4799], ["O", 0.1019, 0.3945, 0.3687], ["Si", 0.8303, 0.0578, 0.8848], ["O", 0.1844, 0.5073, 0.8129], ["O", 0.7222, 0.9423, 0.1875], ["O", 0.2117, 0.2246, 0.4901], ["O", 0.9069, 0.1426, 0.1369], ["O", 0.1922, 0.5567, 0.2268], ["O", 0.4418, 0.5325, 0.8695], ["O", 0.953, 0.2969, 0.9304], ["O", 0.8295, 0.7183, 0.8763], ["Ta", 0.7044, 0.8115, 0.8306], ["Ta", 0.0335, 0.1844, 0.011], ["Ta", 0.4128, 0.9125, 0.7669], ["O", 0.6579, 0.4145, 0.4166], ["O", 0.1781, 0.8061, 0.4935], ["O", 0.7407, 0.0742, 0.9877], ["O", 0.762, 0.8574, 0.4032], ["Ta", 0.7992, 0.9103, 0.5569], ["O", 0.595, 0.6865, 0.8309], ["Si", 0.815, 0.8843, 0.2776], ["O", 0.5955, 0.1048, 0.3697], ["O", 0.0862, 0.2453, 0.1682], ["O", 0.4386, 0.7282, 0.9969], ["O", 0.7472, 0.805, 0.6638], ["O", 0.903, 0.9896, 0.2936], ["Ta", 0.4384, 0.3045, 0.6771], ["Si", 0.311, 0.7426, 0.055], ["O", 0.0294, 0.6261, 0.9351], ["O", 0.9641, 0.0635, 0.9249], ["Ta", 0.2571, 0.0316, 0.0281], ["Si", 0.6249, 0.859, 0.1253], ["O", 0.1312, 0.4416, 0.0273], ["Ta", 0.7658, 0.6288, 0.1982], ["Ta", 0.028, 0.0852, 0.262], ["O", 0.6473, 0.8531, 0.9894], ["Si", 0.1469, 0.551, 0.9404], ["O", 0.5141, 0.3354, 0.2595], ["O", 0.7269, 0.2058, 0.5519], ["Ta", 0.7985, 0.3508, 0.867], ["O", 0.0648, 0.6211, 0.4383], ["O", 0.4759, 0.401, 0.0477], ["O", 0.8528, 0.0459, 0.6285], ["O", 0.3468, 0.0051, 0.8829], ["O", 0.1152, 0.9758, 0.3498], ["Ta", 0.3082, 0.0947, 0.5359], ["Si", 0.3103, 0.6168, 0.2674], ["O", 0.5795, 0.1386, 0.1462], ["O", 0.8653, 0.495, 0.8591], ["Si", 0.8357, 0.185, 0.6508], ["O", 0.9663, 0.8896, 0.5152], ["O", 0.5089, 0.9151, 0.1899], ["Ta", 0.1347, 0.4061, 0.1902], ["Si", 0.6468, 0.3779, 0.2847], ["O", 0.4184, 0.5363, 0.2305], ["Si", 0.2093, 0.4893, 0.6763], ["Si", 0.0977, 0.9197, 0.48], ["Si", 0.8922, 0.6105, 0.9326], ["O", 0.0062, 0.1872, 0.3815], ["O", 0.3841, 0.7513, 0.7841], ["O", 0.7415, 0.5619, 0.6023], ["O", 0.3807, 0.9615, 0.6195], ["Si", 0.618, 0.1209, 0.5084], ["O", 0.3347, 0.4261, 0.6549], ["O", 0.6523, 0.9942, 0.5523], ["Ta", 0.9648, 0.5106, 0.374], ["O", 0.4979, 0.1767, 0.5606], ["O", 0.1117, 0.0364, 0.1144], ["O", 0.2976, 0.6386, 0.4042], ["O", 0.3217, 0.7344, 0.1936], ["Si", 0.1883, 0.6691, 0.4873], ["O", 0.7359, 0.2755, 0.2535], ["O", 0.8072, 0.9391, 0.826], ["O", 0.8265, 0.5914, 0.348], ["O", 0.4564, 0.3085, 0.838], ["O", 0.5766, 0.3801, 0.6366], ["O", 0.9677, 0.2215, 0.6137], ["O", 0.2532, 0.8669, 0.0316], ["O", 0.8346, 0.5916, 0.0582], ["O", 0.2125, 0.6138, 0.6129], ["O", 0.8619, 0.7692, 0.2163], ["O", 0.807, 0.3365, 0.697], ["O", 0.7501, 0.2956, 0.0204], ["O", 0.6744, 0.4911, 0.2062], ["O", 0.5669, 0.9186, 0.7813]]}, "structure_after_r2scan": {"lattice_angstrom": [[11.457, 0.267, 0.32], [0.267, 12.024, -0.215], [0.32, -0.215, 11.464]], "sites_fractional": [["O", 0.3732, 0.0657, 0.3863], ["Si", 0.4187, 0.4217, 0.1748], ["Ta", 0.491, 0.0501, 0.258], ["O", 0.9581, 0.5057, 0.23], ["Si", 0.4704, 0.673, 0.8643], ["O", 0.2313, 0.6517, 0.9817], ["O", 0.8069, 0.1659, 0.7987], ["Si", 0.5024, 0.4208, 0.9049], ["O", 0.1077, 0.4135, 0.609], ["O", 0.6415, 0.4013, 0.8749], ["Ta", 0.063, 0.2975, 0.4974], ["O", 0.3134, 0.1856, 0.6804], ["O", 0.6654, 0.7183, 0.1801], ["O", 0.2893, 0.3705, 0.1893], ["O", 0.164, 0.0143, 0.5646], ["Ta", 0.7406, 0.1786, 0.1258], ["O", 0.1878, 0.15, 0.9524], ["O", 0.3638, 0.0692, 0.1405], ["Ta", 0.721, 0.4161, 0.571], ["O", 0.8945, 0.4083, 0.4897], ["O", 0.0886, 0.4004, 0.3629], ["Si", 0.8325, 0.0552, 0.8824], ["O", 0.2051, 0.4962, 0.8062], ["O", 0.739, 0.9206, 0.1871], ["O", 0.2072, 0.2205, 0.4895], ["O", 0.9066, 0.1397, 0.1459], ["O", 0.1742, 0.5707, 0.2282], ["O", 0.4511, 0.5404, 0.8625], ["O", 0.9571, 0.2877, 0.9217], ["O", 0.8334, 0.7063, 0.861], ["Ta", 0.7123, 0.8085, 0.8296], ["Ta", 0.0316, 0.183, 0.011], ["Ta", 0.4202, 0.9046, 0.7584], ["O", 0.6508, 0.4264, 0.4245], ["O", 0.1798, 0.8054, 0.512], ["O", 0.7413, 0.0763, 0.9931], ["O", 0.7604, 0.8542, 0.4113], ["Ta", 0.801, 0.9111, 0.5611], ["O", 0.6039, 0.6905, 0.8278], ["Si", 0.8233, 0.8719, 0.2847], ["O", 0.6052, 0.0862, 0.3716], ["O", 0.0697, 0.2821, 0.14], ["O", 0.4327, 0.7306, 0.9933], ["O", 0.7585, 0.8013, 0.6599], ["O", 0.8962, 0.9826, 0.3074], ["Ta", 0.4306, 0.3011, 0.6718], ["Si", 0.2987, 0.7484, 0.0483], ["O", 0.0318, 0.6187, 0.8982], ["O", 0.9649, 0.0627, 0.9235], ["Ta", 0.2654, 0.0279, 0.0285], ["Si", 0.6417, 0.8425, 0.1313], ["O", 0.1315, 0.4637, 0.0244], ["Ta", 0.7965, 0.6192, 0.208], ["Ta", 0.0218, 0.0683, 0.2714], ["O", 0.6543, 0.8457, 0.9924], ["Si", 0.1525, 0.5564, 0.9279], ["O", 0.5129, 0.366, 0.2574], ["O", 0.7272, 0.1986, 0.5466], ["Ta", 0.8004, 0.3426, 0.8671], ["O", 0.0569, 0.6287, 0.4584], ["O", 0.469, 0.4073, 0.0409], ["O", 0.8583, 0.0469, 0.6228], ["O", 0.3579, 0.9978, 0.882], ["O", 0.1149, 0.9667, 0.3563], ["Ta", 0.3036, 0.0926, 0.5446], ["Si", 0.2922, 0.6285, 0.2595], ["O", 0.5793, 0.1389, 0.159], ["O", 0.8616, 0.4828, 0.8581], ["Si", 0.8343, 0.1811, 0.6457], ["O", 0.9691, 0.8844, 0.5178], ["O", 0.5221, 0.903, 0.1989], ["Ta", 0.1273, 0.4224, 0.1847], ["Si", 0.6463, 0.3939, 0.2886], ["O", 0.4059, 0.5527, 0.2123], ["Si", 0.2092, 0.4848, 0.6648], ["Si", 0.1015, 0.9172, 0.4889], ["Si", 0.895, 0.6011, 0.9168], ["O", 0.0134, 0.1912, 0.3685], ["O", 0.3921, 0.7508, 0.7766], ["O", 0.723, 0.549, 0.6298], ["O", 0.3846, 0.9646, 0.6172], ["Si", 0.6214, 0.1154, 0.5099], ["O", 0.3327, 0.4166, 0.6242], ["O", 0.6523, 0.9984, 0.5669], ["Ta", 0.9554, 0.5245, 0.3972], ["O", 0.4947, 0.1737, 0.5589], ["O", 0.1163, 0.0509, 0.1271], ["O", 0.2891, 0.6438, 0.3996], ["O", 0.2966, 0.7425, 0.189], ["Si", 0.1829, 0.6719, 0.4968], ["O", 0.7278, 0.2819, 0.2589], ["O", 0.8094, 0.9374, 0.8248], ["O", 0.8163, 0.6044, 0.3786], ["O", 0.4375, 0.3222, 0.834], ["O", 0.5719, 0.367, 0.6402], ["O", 0.9669, 0.2193, 0.6006], ["O", 0.2433, 0.8719, 0.0262], ["O", 0.8532, 0.5965, 0.0519], ["O", 0.2113, 0.6091, 0.6149], ["O", 0.8861, 0.7571, 0.2329], ["O", 0.8008, 0.3246, 0.6953], ["O", 0.7489, 0.2931, 0.0238], ["O", 0.6964, 0.4951, 0.2135], ["O", 0.5732, 0.9092, 0.7781]]}, "run_times": ["r²SCAN and HSE06 on the channel's crystal in our DFT code (8 atoms): 26 s on 16 vCPUs (Intel Xeon).", "melt, quench and vibrations of the glass with PET-MAD, 6 runs (104 atoms): 1,718 to 2,191 s each on 4 vCPUs (AMD EPYC).", "r²SCAN relaxation of the glass in our DFT code, 6 runs (104 atoms): 182 to 539 s each on 16 vCPUs (AMD EPYC, Intel Xeon).", "levels of the glass in our DFT code, once with HSE06 and twice with dielectric-dependent PBE0, 6 runs (104 atoms): 229 to 577 s each on 16 vCPUs (AMD EPYC, Intel Xeon).", "melt and quench of the insulator on the channel with PET-MAD, 10 runs (221 atoms): 618 to 1,160 s each on 16 vCPUs (AMD EPYC, Intel Xeon).", "r²SCAN relaxation of the stack in our DFT code, 10 runs (221 atoms): 90 to 298 s each on 16 vCPUs (AMD EPYC, Intel Xeon)."]}